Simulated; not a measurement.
{"formula": "Ti5Si2Sb2", "space_group": "Cmce", "property": "Mössbauer parameters", "of": {"nucleus": "121Sb"}, "method": {"name": "r²SCAN", "program": "dft", "known_error": "In our tests its isomer shifts missed 16 measured ones by 0.5 mm/s on average, and its quadrupole couplings missed 83 measured ones of various elements, three of them Sb's, by 10% in the median."}, "notes": ["The parameters are for atoms at rest. Velocities are for the γ ray of 37.13 keV. The coupling is eQVzz, for the ground level's tabulated quadrupole moment Q of −543 mb (Stone, IAEA, INDC(NDS)-0833, 2021).", "The isomer shift is against InSb, from the density at the nucleus by a straight line that is fitted to the measured shifts of 16 sites. In our tests that line put InSb itself at +0.47 mm/s, and not at zero. How well it ranks similar crystals hasn't been tested.", "Spin–orbit coupling is left out, which can move the gradients at and beside Sb. In our tests it moved some heavy elements' by next to nothing, and Bi's in Bi₂Se₃ by over half."], "structure": {"cell": {"a": 13.452, "b": 6.873, "c": 6.807}, "sites": [["Ti", "4a", 0, 0, 0], ["Ti", "16g", 0.1209, 0.1641, 0.3315], ["Si", "8f", 0, 0.1272, 0.6258], ["Sb", "8d", 0.209, 0, 0]], "relaxed_in": "r²SCAN", "starting_structure": "a calculated one from the Alexandria database"}, "values": {"sites": {"Sb": {"isomer_shift_mm_per_s": 1.28, "quadrupole_coupling_mm_per_s": -3.93, "Vzz_1e21_V_per_m2": 8.96, "asymmetry": 0.71, "Vzz_axis": "at 76° to its shortest bond (to Ti)"}}}, "ground_state": {"method": "r²SCAN", "program": "dft", "energy_above_hull_meV_per_atom": 0, "magnetic_order": "none"}, "notes_on_the_results": {"notes": ["By Löwdin's projections, Sb's valence shell holds 1.57 s and 3.80 p electrons, of which the p orbital along the axis of Vzz holds 1.22 electrons, and the two across it 1.29 each on average. These counts move charge from anions to cations, so they compare only between sites with like neighbours, and to about 0.03 electron. In our tests an imbalance of under 0.2 electron followed the gradient poorly. In a few test crystals an s electron was worth about −19 mm/s of shift, and a p electron +1."]}, "run_times": {"this_property": ["r²SCAN single point with electric field gradients, 2 runs (18 atoms): 14 s (300 k-points) and 20 s (640 k-points) on 16 vCPUs (AMD EPYC).", "r²SCAN single point (18 atoms, 300 k-points): 18 s on 16 vCPUs (AMD EPYC).", "Together these used 14 vCPU-minutes."]}}